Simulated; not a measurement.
{"layers_of": "EtCp", "formula": "C7H9", "series": "Only the coverage changes.", "abbreviations": {"EtCp": "ethylcyclopentadienyl, C7H9"}, "face": "Ru(10-11)", "about": "Part of a network of reactions for the thermal atomic layer deposition of Ru on itself. The slab was cut from the crystal at rev-vdW-DF2's lattice (a = 2.711, c = 4.276 Å), and is 6.5 Å thick, with its lowest 50% of atoms held. In rev-vdW-DF2 its surface energy is 10% above that of the lowest face that was tried, (0001). In rev-vdW-DF2's tests of this slab with Cl, CO and an adatom, a finer k-mesh than the energies' moved an energy of adsorption by up to 0.02 eV (1.0%), a wider cell (where the site was the same) by 0.008 eV (0.4%), and more held layers by 0.09 eV (4.8%), where the percentages are of those energies' mean size.", "method": "Plane-wave PAW DFT in our DFT code. rev-vdW-DF2 made the structures and vibrations, from starts that learned potentials proposed, and r²SCAN+rVV10, optB88-vdW and RPBE are single points on those structures. optB88-vdW is close kin to rev-vdW-DF2, so their agreement shows little. RPBE has no dispersion, so it binds large fragments too weakly, to the slab and to each other. A star marks what is adsorbed. Energies are electronic, with no zero-point energy unless they say so. PET-MAD ran with D3 dispersion. The slab is Ru56, with its lowest 28 atoms held, in a cell of 0.93 nm² by 27.5 Å, with a dipole correction. Its k-mesh is 2×2 shifted for structures and 3×3 for energies, which are extrapolated from a Gaussian smearing of 0.2 eV. Each energy had a search for lower electronic states. rev-vdW-DF2's also tested for a magnet, and the other methods have spin only where it found one. Each layer is the lowest that was found with every copy whole and touching the slab, and with no atom of the slab over about 1.8 Å from its site. It has to repeat with the cell, so an order that doesn't fit is missed. Copies may not come within bonding distance, of about 1.25 single bonds, except by metal, Si or B atoms, or as bare P. Nothing here tests a layer against breaking up, or against a compound of the film. The cell holds only a few copies, and some counts can't pack evenly in it. So where the binding jumps, and by how much, depends on the cell as well as on the ligand. ", "known_errors": ["Against 9 binding energies of H, O and small molecules on Ru, Rh and Ir, derived from measurements, the mean absolute error was 0.33 eV (29% of the mean size) in rev-vdW-DF2, 0.49 (43%) in r²SCAN+rVV10, 0.33 (29%) in optB88-vdW and 0.29 (25%) in RPBE. In rev-vdW-DF2, all of them were too strong. RPBE's error is mostly that of NH₃ and two alkanes, which it binds too weakly or not at all. In rev-vdW-DF2, 7 differences between them of over 0.2 eV (0.61 on average) were 25% off, and 100% had the right sign. So rev-vdW-DF2 missed our pass mark (0.2 eV and 25%, with differences under 50% off and 85% right in sign). Trends between faces are barely tested. No measured case had a halogen, a precursor or a large ligand, or was on Mo or a compound.", "Against the 7 densest layers seen in vacuum on Ru and Rh, the mean absolute error was 0.10 of a layer (17% of the mean size) in rev-vdW-DF2, 0.14 (23%) in r²SCAN+rVV10, 0.10 (17%) in optB88-vdW and 0.08 (14%) in RPBE. Ours end where one more molecule binds by under 30 kT, partly at assumed temperatures, and Cl's and Br's were 56% and 31% too dense in rev-vdW-DF2, though slow sticking may limit the measured ones. Against 2 measured falls of binding with coverage on Ru, the mean absolute error was 0.18 eV (41% of the mean size) in rev-vdW-DF2, 0.15 (34%) in r²SCAN+rVV10, 0.18 (40%) in optB88-vdW and 0.07 (16%) in RPBE. So rev-vdW-DF2 met our pass mark (20% in the layers, and 0.2 eV and 50% in the falls). No measured case was of a large ligand, or on Mo or a compound.", "For 42 random fragments and faces, a search twice as long from another seed differed by 0.010 eV a copy on average over 216 counts (4% of their mean change with coverage), and 0.24 at worst, where no atom of the slab had moved by over 0.8 Å. Where one had, it was 0.037 eV a copy on average over 69 counts (11% of their mean change with coverage), and 0.23 at worst.", "In 54 random cases with no spin in the narrower cells, VASP's r²SCAN+rVV10 gave the changes in a copy's mean energy with coverage within 0.011 eV of this program's on average (2.4% of their mean size), and 0.05 eV at worst."], "search": "At each count the learned potential PET-MAD began 48 to 96 relaxations, of ordered and random arrangements and of changes to the lowest. Another learned potential also ranked the lowest, with short anneals. DFT relaxed up to 5 of each count, and a lower one may exist.", "reaction": "7 CH4(g) → (EtCp)* + 9.5 H2(g)", "how_to_read": "A further copy's energy is the mean for those added since the row before. Structures have z from the clean slab's highest atom, and leave out H. Distances between copies leave out H.", "clean_face_in_rev-vdW-DF2": {"sides_Å": [[9.76, 0.0], [-4.88, 9.49]], "repeats_of_its_smallest_cell": 7, "work_function_eV": 5.2, "highest_atoms_Å": "Ru 1.23 8.14 -2.28; Ru 1.23 5.43 -2.28; Ru 6.10 6.79 -2.28; Ru 1.23 2.72 -2.28; Ru 6.10 4.07 -2.28; Ru 1.23 0.01 -2.28; Ru 6.10 1.36 -2.28; Ru 3.48 6.78 -1.94; Ru 3.48 4.07 -1.94; Ru -1.40 5.43 -1.94; Ru 3.48 1.36 -1.94; Ru -1.40 2.72 -1.94; Ru -1.40 8.14 -1.94; Ru 8.35 0.00 -1.94; Ru 0.13 6.78 -0.28; Ru 0.13 4.07 -0.28; Ru 5.01 5.43 -0.28; Ru 0.13 1.36 -0.29; Ru 5.01 2.72 -0.28; Ru 5.01 8.14 -0.29; Ru 5.01 0.01 -0.28; Ru 2.35 8.14 0.00; Ru 2.35 5.43 0.00; Ru -2.53 6.78 0.00; Ru 2.35 2.72 0.00; Ru 7.22 4.07 0.00; Ru 2.35 0.01 0.00; Ru 7.22 1.36 0.00"}, "layers": [{"copies": 1, "per_nm²": 1.1, "each_further_copy_eV": {"rev-vdW-DF2": 4.22, "r²SCAN+rVV10": 4.73, "optB88-vdW": 4.46, "RPBE": 7.09, "range": "2.87 eV, 56% of their mean size (0.51 eV without RPBE)", "signs": "agree"}, "in_rev-vdW-DF2": {"copies_by_their_bonds": {"C to 1 Ru (×4); C to 2 Ru (×2); H to 1 Ru": 1}, "bonds_to_the_slab_Å": {"C–Ru": "2.15 to 2.40", "H–Ru": "1.84"}, "mean_bader_charge_e": -0.52, "work_function_eV": 3.94, "largest_move_of_a_slab_atom_Å": 0.17, "structure_Å": "C 3.01 6.73 3.32; C 2.59 5.49 2.54; C 1.21 5.47 1.99; C 0.38 4.26 1.88; C -1.01 4.68 1.65; C -1.04 6.17 1.64; C 0.33 6.64 1.87"}}, {"copies": 2, "per_nm²": 2.2, "each_further_copy_eV": {"rev-vdW-DF2": 4.91, "r²SCAN+rVV10": 5.56, "optB88-vdW": 4.98, "RPBE": 7.72, "range": "2.81 eV, 49% of their mean size (0.65 eV without RPBE)", "signs": "agree"}, "mean_of_all_copies_eV": {"rev-vdW-DF2": 4.57, "r²SCAN+rVV10": 5.14, "optB88-vdW": 4.72, "RPBE": 7.41}, "in_rev-vdW-DF2": {"copies_by_their_bonds": {"C to 1 Ru (×2); C to 2 Ru (×3)": 1, "C to 1 Ru (×3); C to 2 Ru (×2)": 1}, "bonds_to_the_slab_Å": {"C–Ru": "2.13 to 2.42"}, "to_the_nearest_other_copy_Å": "3.37", "mean_bader_charge_e": -0.65, "work_function_eV": 3.72, "largest_move_of_a_slab_atom_Å": 0.1, "structure_Å": "C 5.60 7.88 4.36; C 6.05 8.20 2.93; C 5.16 7.53 1.89; C 5.18 6.05 1.82; C 3.79 5.57 1.79; C 2.88 6.75 1.85; C 3.76 7.95 1.80; C 8.23 2.60 3.30; C 7.15 1.52 3.30; C 6.28 1.43 2.04; C 5.36 2.59 1.83; C 3.99 2.11 1.62; C 4.03 0.63 1.64; C 5.42 0.23 1.87"}}, {"copies": 3, "per_nm²": 3.2, "each_further_copy_eV": {"rev-vdW-DF2": 5.82, "r²SCAN+rVV10": 6.46, "optB88-vdW": 5.97, "RPBE": 9.34, "range": "3.52 eV, 51% of their mean size (0.64 eV without RPBE)", "signs": "agree"}, "mean_of_all_copies_eV": {"rev-vdW-DF2": 4.98, "r²SCAN+rVV10": 5.58, "optB88-vdW": 5.13, "RPBE": 8.05}, "in_rev-vdW-DF2": {"copies_by_their_bonds": {"C to 1 Ru (×2); C to 2 Ru (×3)": 2, "C to 1 Ru (×3); C to 2 Ru (×2)": 1}, "bonds_to_the_slab_Å": {"C–Ru": "2.12 to 2.48"}, "to_the_nearest_other_copy_Å": "2.74 to 3.27", "mean_bader_charge_e": -0.69, "work_function_eV": 3.41, "largest_move_of_a_slab_atom_Å": 0.21, "structure_Å": "C 5.47 4.92 4.42; C 5.90 5.41 3.03; C 5.09 4.77 1.92; C 5.18 3.30 1.81; C 3.82 2.74 1.79; C 2.86 3.85 1.87; C 3.65 5.11 1.85; C 8.88 2.36 4.14; C 8.89 2.65 2.64; C 9.07 1.40 1.80; C 10.42 0.84 1.75; C 10.32 -0.64 1.75; C 8.88 -0.98 1.79; C 8.11 0.29 1.86; C -0.14 6.47 4.40; C 0.24 5.86 3.04; C 0.19 6.89 1.94; C 1.13 8.03 2.02; C 0.31 9.26 1.84; C -1.09 8.89 1.65; C -1.13 7.41 1.59"}}, {"copies": 4, "per_nm²": 4.3, "each_further_copy_eV": {"rev-vdW-DF2": 8.49, "r²SCAN+rVV10": 9.39, "optB88-vdW": 8.1, "RPBE": 10.54, "range": "2.44 eV, 27% of their mean size (1.29 eV without RPBE)", "signs": "agree"}, "mean_of_all_copies_eV": {"rev-vdW-DF2": 5.86, "r²SCAN+rVV10": 6.53, "optB88-vdW": 5.88, "RPBE": 8.67}, "in_rev-vdW-DF2": {"copies_by_their_bonds": {"C to 1 Ru (×2); C to 3 Ru; H to 1 Ru": 1, "C to 2 Ru (×2); H to 1 Ru (×2)": 1, "C to 1 Ru (×3); C to 2 Ru (×2)": 1, "C to 1 Ru; C to 2 Ru; H to 1 Ru": 1}, "bonds_to_the_slab_Å": {"C–Ru": "2.12 to 2.48", "H–Ru": "1.79 to 1.93"}, "to_the_nearest_other_copy_Å": "3.04 to 3.22", "mean_bader_charge_e": -0.46, "work_function_eV": 3.54, "largest_move_of_a_slab_atom_Å": 0.13, "structure_Å": "C 1.82 5.49 5.28; C 0.62 5.75 4.38; C 0.86 6.77 3.29; C -0.07 7.17 2.26; C 0.49 8.33 1.60; C 1.83 8.53 2.15; C 1.99 7.55 3.18; C -1.99 0.48 5.21; C -1.05 0.71 4.03; C -1.41 1.86 3.14; C -1.95 3.07 3.57; C -1.72 4.08 2.62; C -1.01 3.51 1.50; C -0.95 2.04 1.77; C 4.46 2.37 4.40; C 4.66 1.85 2.96; C 4.06 2.82 1.97; C 4.77 4.08 1.72; C 3.77 5.18 1.76; C 2.47 4.56 1.97; C 2.62 3.11 2.07; C -4.06 6.74 5.92; C -2.74 6.78 5.14; C -2.89 7.51 3.83; C -2.55 8.85 3.57; C -3.06 9.22 2.32; C -3.77 8.07 1.73; C -3.57 7.01 2.72"}}], "denser_layers": "The search stopped once further copies bound over 3.5 eV more weakly than a lone one on PET-MAD. Beyond 3 in the cell further copies bind over 3.5 eV more weakly than a lone one in rev-vdW-DF2, so those rows are forced packings. A real layer may saturate well before that.", "whether_the_methods_agree_on_further_copies": {"margin_eV": 0.05, "on_each_member's_sign": {"agree": 4, "disagree": 0}, "on_each_pair's_order": {"agree": 6, "disagree": 0}}, "run_times": ["a search for a fragment's layers with the learned potential PET-MAD (136 atoms): 1,755 s on 16 vCPUs (AMD EPYC).", "anneals by molecular dynamics, and relaxations with a learned potential, and not DFT, 4 runs (72 to 120 atoms): 79 to 124 s each on one shared H100.", "relaxations with a learned potential, and not DFT, 4 runs (72 to 120 atoms): 2 to 4 s each on one shared H100.", "rev-vdW-DF2 relaxation of a slab in our DFT code, 19 runs (56 to 120 atoms): 27 to 643 s each on 16 vCPUs (AMD EPYC, Intel Xeon).", "rev-vdW-DF2 single point on a slab in our DFT code, with a search for lower electronic states, 6 runs (56 to 120 atoms): 24 to 820 s each on 16 vCPUs (AMD EPYC, Intel Xeon).", "r²SCAN+rVV10 single point on a slab in our DFT code, with a search for lower electronic states, 5 runs (56 to 120 atoms): 128 to 423 s each on 16 vCPUs (AMD EPYC, Intel Xeon).", "optB88-vdW single point on a slab in our DFT code, with a search for lower electronic states, 5 runs (56 to 120 atoms): 43 to 73 s each on 16 vCPUs (AMD EPYC, Intel Xeon).", "RPBE single point on a slab in our DFT code, with a search for lower electronic states, 5 runs (56 to 120 atoms): 32 to 51 s each on 16 vCPUs (AMD EPYC)."]}